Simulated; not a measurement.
{"formula": "Bi2MgSe4", "space_group": "R-3m", "property": "point defect", "of": {"defect": "Sn on Bi's site"}, "method": {"name": "r²SCAN+rVV10 supercell at one k-point, searched from several starting structures in PBEsol, corrected for its size, and set against HSE06's band edges", "program": "VASP 6.6.1, with our DFT code for the band edges and the permittivity, and pydefect 0.10.1 for the correction"}, "notes": ["Charges from +1 to −1 were calculated, in a supercell of 49 atoms whose images lie 10.8 Å apart. There, at one mean-value k-point, away from Γ, VASP relaxed nine defect structures with PBEsol, and then, with r²SCAN+rVV10, the best at each charge that the defect held. A relaxation stops, often at its first step in the second functional, once it is predicted to gain under 4 meV more in the first or 8 meV in the second, and that gain is counted. One that runs out of steps may have up to 50 meV left. The size correction (after Kumagai and Oba) uses a static permittivity of 14 to 53 by axis.", "Only the nearest neighbours are listed, so longer bonds may be left out.", "The remaining notes are on the crystal's structure and ground state.", "The ground state's two gaps alone don't show whether spin–orbit coupling has inverted the bands.", "Without spin–orbit coupling, the gap in r²SCAN+rVV10 of a compound of Pb, Bi or Po can be far wider than the real one, as it is in PbTe and Bi₂Te₃.", "With spin–orbit coupling a gap in r²SCAN+rVV10 is usually too narrow, unless the bands are inverted, so it needn't be nearer the real one than the gap without."], "values": {"host_band_gap_eV": 1.2, "stable_charges": [1, -1], "further_charges_may_be_stable": true, "transition_levels": [{"charges": "+1/-1", "above_valence_band_eV": 0.44, "below_conduction_band_eV": 0.76}], "formation_energy_with_fermi_level_at_valence_band_top_eV": {"+1": -0.06, "0": 0.43, "-1": 0.82}, "formation_energy_with_fermi_level_in_mid_gap_eV": 0.22, "growth_for_these_energies": {"favours_the_defect": "most", "chemical_potentials_from_elements_at_0_K_eV": {"Sn": -0.58, "Bi": -0.54}, "in_equilibrium_with": ["the phases into which the crystal would decompose, in its place", "solid Bi₂Se₃ from the Materials Project", "solid SnSe₂ from the Materials Project", "solid SnSe from the Materials Project"]}, "capture_of_a_carrier": {"charge_before": 0, "captures": "electron", "zero_phonon_line_eV": 0.81, "relaxation_energy_eV": 0.33, "mean_phonon_energy_meV": 19, "huang_rhys_factor": 17.2, "classical_barrier_to_nonradiative_capture_eV": 0.17, "emission_peak_if_radiative_eV": 0.48, "emission_width_at_300_K_eV": 0.32}}, "structure": {"cell": {"a": 4.072, "c": 39.001}, "sites": [["Mg", "3a", 0, 0, 0], ["Bi", "6c", 0, 0, 0.4226], ["Se", "6c", 0, 0, 0.1296], ["Se", "6c", 0, 0, 0.2958]], "relaxed_in": "r²SCAN+rVV10", "starting_structure": "a guess, made by putting other elements into a known structure and scaling its cell"}, "ground_state": {"method": "r²SCAN+rVV10", "program": "our DFT code", "energy_above_hull_meV_per_atom": 12, "magnetic_order": "none"}, "notes_on_the_results": {"notes": ["Aligned by the mean electrostatic potential, HSE06's valence-band top lies 0.17 eV below r²SCAN+rVV10's, and its conduction-band bottom 0.02 eV above r²SCAN+rVV10's, whose gap is 1.01 eV with the supercell's settings. These values leave out spin–orbit coupling, which narrows the ground state's gap by 0.65 eV. Unless it is said below, a deep level stays put while those edges move, so its depth changes by that edge's shift.", "The level (+1/−1) takes more than one electron at once, but there the charge 0 lies 0.05 eV higher, so near that a negative U isn't shown.", "At a charge of −1, it has 6 Se at 2.84 to 3.16 Å, where Bi had 6 Se at 2.83 to 3.10 Å. At a charge of +1, it has 6 Se at 2.69 to 2.86 Å, where Bi had 6 Se at 2.83 to 3.10 Å.", "These energies put the crystal 12 meV per atom above its competing phases of other formulas, which is within the functional's error, so it is taken as level with them, which narrows the chemical potentials' range or fixes them.", "At a charge of 0 the defect can capture an electron from the conduction-band bottom, which frees 0.81 eV. The atoms then move, by 2.4 amu^½ Å in mass-weighted distance, and give 0.33 eV to phonons, so the emission peaks at 0.48 eV. Of that relaxation, 0.13 eV is the correction for the cell's size, mostly for the ions' polarisation beyond it. The motion and its forces are only those within the cell. By the forces that set off that motion, the phonons' mean energy is 19 meV, and so the Huang–Rhys factor is 17. That makes the band 0.19 eV wide at half its height in the cold, and 0.32 eV at 300 K. The two states' parabolas cross 0.17 eV up, which is the classical barrier to capture without light. Any error in HSE06's gap passes into these energies. This capture is at the level (0/−1), 0.39 eV above the valence-band top and 0.81 eV below the conduction-band bottom. That isn't among the levels above, since the state at a charge of 0 misses being stable by 0.05 eV where it comes nearest. In that state, with one unpaired electron, it has 6 Se at 2.75 to 3.08 Å, where Bi had 6 Se at 2.83 to 3.10 Å. Stiff modes rule the phonons' mean energy, so the Huang–Rhys factor is a lower bound. In our tests in GaN, this method's emission peaks were 0.15 to 0.9 eV too low.", "With the Fermi level less than 0.06 eV above the valence-band top, or less than 0.38 eV below the conduction-band bottom, its energy is below zero, so it would form until it had pushed the Fermi level back."], "on_the_method": {"known_error": "Twenty donors' levels were 0.15 eV from measured ones on average, but the seven deeper than 0.1 eV were 0.4 off and the worst 1.4; formation energies were 0.5 eV off for Schottky and Frenkel pairs, nearly all in halides, and a like calculation of neutral oxygen vacancies was 0.8 eV off."}}, "run_times": {"this_property": ["Our DFT code, r²SCAN single point, 2 runs (7 atoms): 7 s (64 k-points) and 13 s (256 k-points) on 4 vCPUs (AMD EPYC).", "Our DFT code, r²SCAN single point with band energies, 2 runs (7 atoms, 64 k-points): 6 s (bands at 3 k-points) and 12 s (bands at 48 k-points) on 4 vCPUs (AMD EPYC).", "Our DFT code, HSE06 single point with band energies (7 atoms, 100 k-points, bands at 3 k-points): 56 s on 16 vCPUs (AMD EPYC).", "Our DFT code, r²SCAN single point with band energies (7 atoms, 98 k-points, bands at 4 k-points): 7 s on 4 vCPUs (AMD EPYC).", "Our DFT code, r²SCAN DFPT Γ-point phonons, permittivity and Born charges with their ground state (7 atoms, 128 k-points, 432-point k-mesh for the density and further k-points of its own for the field's response): 67 s on 16 vCPUs (AMD EPYC).", "pydefect, finite-size charge corrections, 11 runs: 2 to 4 s each on 4 vCPUs, summing to 26 s.", "Its runs, timed or not, include those on the perfect crystal, and any on an element, but not those behind its hull of competing phases."]}}